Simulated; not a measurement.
{"formula": "Ge4SeS3", "space_group": "P-1", "property": "point defect", "of": {"defect": "interstitial Se"}, "method": {"name": "HSE06 supercell at one k-point, with the atoms relaxed from where r²SCAN+rVV10 left them after a search in PBEsol, and corrected for its size, with r²SCAN+rVV10's changes of energy in a larger supercell of 144 atoms", "program": "VASP 6.6.1, with our DFT code for the band gap and the permittivities, and pydefect 0.10.1 for the correction", "known_error": "This sort of defect wasn't checked systematically, but donors' levels deeper than 0.1 eV were 0.3 eV from measured ones on average, and anion vacancies' 0.5 eV; those tests had no larger supercell and no relaxation in the hybrid."}, "notes": ["Charges from +2 to −2 were calculated, in a supercell of 64 atoms whose images lie 11.5 Å apart. There, at one mean-value k-point, away from Γ, VASP relaxed 78 defect structures with PBEsol, and then, with r²SCAN+rVV10, the best at each charge that the defect held. A relaxation stops, often at its first step in the second functional, once it is predicted to gain under 4 meV more in the first or 8 meV in the second, and that gain is counted. One that runs out of steps may have up to 50 meV left. The size correction (after Kumagai and Oba) uses a static permittivity of 17 to 21 by axis.", "Each charge's spin was chosen in PBEsol, at a k-point that splits degenerate levels, so a higher one may be the true one. Only its likeliest places were calculated, so a lower one may have been missed. Only the nearest neighbours are listed, so longer bonds may be left out.", "The remaining notes are on the crystal's structure and ground state.", "The gap in r²SCAN+rVV10 is typically 20 to 30% too narrow, by our tests."], "caution": "Some of these results are doubtful; see the notes after them.", "values": {"host_band_gap_eV": 1.64, "stable_charges": [2, 0, -2], "further_charges_may_be_stable": true, "transition_levels": [{"charges": "+2/0", "above_valence_band_eV": 0.26, "below_conduction_band_eV": 1.38}, {"charges": "0/-2", "above_valence_band_eV": 1.06, "below_conduction_band_eV": 0.58}]}, "structure": {"cell": {"a": 5.772, "b": 5.772, "c": 11.264, "alpha": 101.97, "beta": 101.65, "gamma": 101.43}, "sites": [["Ge", "2i", 0.114, 0.2517, 0.117], ["Ge", "2i", 0.2436, 0.624, 0.6295], ["Ge", "2i", 0.2426, 0.8628, 0.3712], ["Ge", "2i", 0.3783, 0.2492, 0.8776], ["Se", "2i", 0.2989, 0.2984, 0.3498], ["S", "2i", 0.194, 0.2135, 0.6569], ["S", "2i", 0.2077, 0.6945, 0.1495], ["S", "2i", 0.2967, 0.8087, 0.8512]], "relaxed_in": "r²SCAN+rVV10", "starting_structure": "an ordered model of a disordered alloy, made by putting other elements into a structure from the Materials Project or the Crystallography Open Database and relaxing it with the learned potential PET-OMat"}, "ground_state": {"method": "r²SCAN+rVV10", "program": "our DFT code", "energy_above_hull_meV_per_atom": 27, "magnetic_order": "none"}, "notes_on_the_results": {"notes": ["VASP then relaxed the perfect cell and six of the defect's structures in HSE06, on the same lattice but without dispersion forces. The perfect cell's atoms moved by up to 0.02 Å, which gained 0.02 eV, and the defect's structures were given the same moves beforehand. The valence-band top is the perfect cell's highest level, moved by r²SCAN's step from its k-point to the true top. The gap of 1.64 eV is HSE06's by our DFT code on r²SCAN's structure, plus the 0.01 eV by which relaxing widened it at the cell's k-point.", "With r²SCAN+rVV10, VASP also relaxed the states that are stable or nearly so in a larger supercell, of 144 atoms whose images lie 15.3 Å apart, and corrected them likewise. That changed their energies by +0.05 eV at +2, −0.13 eV at +1, −0.09 eV at 0, −0.12 eV at −1 and −0.23 eV at −2. HSE06 wasn't run in that cell, and its energies at those charges are given the same changes.", "As the Fermi level rises through the gap, the defect's charge goes from +2 to 0, then −2. (+2/0) lies 0.26 eV above the valence-band top and 1.38 eV below the conduction-band bottom. It takes more than one electron at once, but there the charge +1 lies 0.06 eV higher, so near that a negative U isn't shown. (0/−2) lies 1.06 eV above the valence-band top and 0.58 eV below the conduction-band bottom. It takes more than one electron at once (negative U), and there the charge −1 lies 0.47 eV higher.", "Counting from the valence-band top, the study from r²SCAN+rVV10's energies, in HSE06's gap of 1.63 eV on r²SCAN's structure, has (+2/0) at 0.21 eV; (0/−2) at 1.00 eV.", "At a charge of −2, it has 3 Ge at 2.32 to 2.77 Å, and one Ge atom has moved 1.4 Å away from it. At a charge of 0, it has 1 S at 2.19 Å and 2 Ge at 2.63 to 2.66 Å, and one S atom has moved 0.9 Å away from it. At a charge of +2, it has 2 Ge at 2.33 to 2.46 Å and 1 S at 2.79 Å, and one Ge atom has moved 1.4 Å away from it.", "The defect's own relaxation in HSE06 gained 0.04 eV at +2, 0.03 eV at +1, 0.02 eV at 0, 0.02 eV at −1 and 0.02 eV at −2.", "The following capture's numbers are only for information, and aren't settled, since one of its two states isn't counted as stable. At a charge of −1 the defect can capture an electron from the conduction-band bottom, which frees 1.05 eV. The atoms then rearrange, by 64.3 amu^½ Å in mass-weighted distance, and give 0.48 eV to phonons, so the emission peaks at 0.57 eV. Of that relaxation, 0.08 eV is the correction for the cell's size, mostly for the ions' polarisation beyond it. The motion and its forces are only those within the cell. An atom moves by 1.5 Å or more, so that distance is too long if a like site lies nearer. By the forces that set off that motion, the phonons' mean energy is 16 meV, and so the Huang–Rhys factor is 30. That makes the band 0.21 eV wide at half its height in the cold, and 0.38 eV at 300 K. The two states' parabolas cross 0.17 eV up, which is the classical barrier to capture without light. Any error in HSE06's gap passes into these energies. This capture is at the level (−1/−2), 0.59 eV above the valence-band top and 1.05 eV below the conduction-band bottom. That isn't among the levels above, since the state at a charge of −1 misses being stable by 0.47 eV where it comes nearest. In that state, with one unpaired electron and 43% of the atoms' spin on one Se, it has 1 Ge at 2.35 Å and 1 Se at 2.78 Å, and one Ge atom has moved 1.5 Å away from it.", "That near the valence-band top, and at so high a charge, (+2/0) may not lie in the gap at all, given the error of the correction for the cell's size."]}, "run_times": {"this_property": ["Our DFT code, r²SCAN single point, 2 runs (16 atoms): 17 s (32 k-points) and 72 s (120 k-points) on 4 vCPUs (Intel Xeon).", "Our DFT code, r²SCAN single point with band energies (16 atoms, 32 k-points, bands at 139 k-points): 3 s on one H100 GPU.", "Our DFT code, r²SCAN single point with band energies, 3 runs (16 atoms): from 23 s (32 k-points, bands at 15 k-points) to 30 s (64 k-points, bands at 4 k-points) on 4 vCPUs (Intel Xeon), summing to 81 s.", "Our DFT code, HSE06 single point with band energies (16 atoms, 60 k-points, bands at 6 k-points): 4.5 min on 32 vCPUs (AMD EPYC).", "Our DFT code, r²SCAN DFPT Γ-point phonons, permittivity and Born charges with their ground state (16 atoms, 84 k-points, further k-points of its own for the field's response): 2.9 min on 16 vCPUs (AMD EPYC).", "pydefect, finite-size charge corrections, 75 runs: 2 to 4 s each on 4 vCPUs, summing to 2.9 min.", "Its runs, timed or not, include those on the perfect crystal, and the semilocal search for the defect's structures."]}}